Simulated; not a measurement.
{"fragment": "CH3Br", "formula": "CH3Br", "face": "hexagonal MoSi₂(10-11)", "about": "Part of a network of reactions for the thermal atomic layer deposition of MoSi2 on itself. The slab was cut from the crystal at rev-vdW-DF2's lattice (a = 4.612, c = 6.600 Å), and is 6.8 Å thick, with its lowest 45% of atoms held and Si outermost. In rev-vdW-DF2 it had the lowest surface energy, by only 0.7%, of 24 endings of 6 low-index faces that aren't polar, each in its smallest cell, at chemical potentials midway between those of the film's equilibria with its two neighbouring solids. In rev-vdW-DF2's tests of this slab with Cl, CO and an adatom, a finer k-mesh than the energies' moved an energy of adsorption by up to 0.02 eV (1.5%), a wider cell (where the site was the same) by 0.02 eV (1.3%), and more held layers by 0.03 eV (2.0%), where the percentages are of those energies' mean size. The solid MoSi2 of a cycle's reactions is the usual form, against which this one's static energy is +0.028 eV an atom in rev-vdW-DF2. The film is taken to be this form of the crystal, though it may grow in another, or be amorphous.", "method": "Plane-wave PAW DFT. rev-vdW-DF2 made the structures and vibrations, from starts that learned potentials proposed, and r²SCAN+rVV10, optB88-vdW and RPBE are single points on those structures. optB88-vdW is close kin to rev-vdW-DF2, so their agreement shows little, and RPBE has no dispersion, so it binds large fragments too weakly. A star marks what is adsorbed. Each fragment is alone in its cell on a clean face, where a film that grows is crowded and rough. Energies are electronic, with no zero-point energy unless they say so. The slab is Mo18Si42, with its lowest 27 atoms held, in a cell of 1.07 nm² by 25 Å, with a dipole correction. Its k-mesh is 2×2 shifted for structures and 3×3 for energies, which are extrapolated from a Gaussian smearing of 0.2 eV. Each energy had a search for lower electronic states. rev-vdW-DF2's also tested for a magnet, and the other methods have spin only where it found one. Free molecules and solids were relaxed in rev-vdW-DF2 too, in cells and meshes of their own, and each method has one cutoff for them and the slab. Atoms count as bonded within 1.22 times the sum of their covalent radii plus 0.1 Å, and hollows of different stacking aren't told apart. Wavenumbers are with the slab held still, so by the reduced mass the stretch of a bond to one of its atoms is too low, by up to about half where that atom is much the lighter.", "search": "The learned potential PET-MAD relaxed 40 starts, which were made by docking it at random sites. It then tried 16 changes to the lowest. Another learned potential relaxed 96 more starts. DFT relaxed 5 of the proposed structures.", "known_errors": ["Against 9 binding energies of H, O and small molecules on Ru, Rh and Ir, derived from measurements, the mean absolute error was 0.33 eV (29% of the mean size) in rev-vdW-DF2, 0.49 (43%) in r²SCAN+rVV10, 0.33 (29%) in optB88-vdW and 0.29 (25%) in RPBE. In rev-vdW-DF2, all of them were too strong. RPBE's error is mostly that of NH₃ and two alkanes, which it binds too weakly or not at all. In rev-vdW-DF2, 7 differences between them of over 0.2 eV (0.61 on average) were 25% off, and 100% had the right sign. So rev-vdW-DF2 missed our pass mark (0.2 eV and 25%, with differences under 50% off and 85% right in sign). Trends between faces are barely tested. No measured case had a halogen, a precursor or a large ligand, or was on Mo or a compound.", "A random 75 early fragments were searched again, about three times as hard and from another seed. In rev-vdW-DF2 that found a state over 0.1 eV lower (3% of a mean formation energy) in 6 of them, by at most 0.8 eV. The larger ones among them had had about 50 to 65 starts on PET-MAD, where later ones have 112."], "adsorption_energy_eV": {"reaction": "CH3Br(g) → CH3Br*", "rev-vdW-DF2": -0.42, "r²SCAN+rVV10": -0.43, "optB88-vdW": -0.46, "RPBE": 0.09, "range": "0.55 eV, 157% of their mean size (0.04 eV without RPBE)", "signs": "differ, but only by RPBE's"}, "formation_energy_eV": {"reaction": "CH4(g) + HBr(g) → CH3Br* + H2(g)", "rev-vdW-DF2": 0.34, "r²SCAN+rVV10": 0.42, "optB88-vdW": 0.27, "RPBE": 0.93, "range": "0.66 eV, 135% of their mean size (0.15 eV without RPBE)", "signs": "agree"}, "desorption": {"about": "Whole, by detailed balance with an ideal gas, assuming that every collision sticks with no barrier, on 15 sites a nm². It may react sooner. The adsorbate's atoms vibrate harmonically on a rigid slab, with imaginary modes and those under 50 cm⁻¹ raised to that, which understates the entropy of what is loosely bound.", "°C": [200, 300, 400], "rev-vdW-DF2_zero_point_change_on_adsorbing_eV": 0.02, "free_energy_of_adsorption_at_10_Pa_eV": {"rev-vdW-DF2": [0.64, 0.84, 1.04], "r²SCAN+rVV10": [0.63, 0.83, 1.03], "optB88-vdW": [0.59, 0.8, 1.0]}, "log10_rate_constant_per_s": {"rev-vdW-DF2": [10.7, 11.3, 11.7], "r²SCAN+rVV10": [10.6, 11.2, 11.6], "optB88-vdW": [10.2, 10.9, 11.3], "range": [0.5, 0.4, 0.4]}, "unbound_at_this_structure_or_too_weakly_bound_for_a_rate_in": ["RPBE"]}, "in_rev-vdW-DF2": {"bonded": "no bond to the slab", "bonds_to_the_slab_Å": "none, and the nearest contact is 3.08 Å", "own_bonds_Å": {"C1–H2": 1.09, "C1–H3": 1.1, "C1–H4": 1.09, "C1–Br5": 1.96}, "bader_charge_e": 0.04, "bader_charges_e": {"C1": -0.02, "H2": 0.06, "H3": 0.07, "H4": 0.06, "Br5": -0.12}, "work_function_eV": {"clean": 5.07, "with_it": 4.62}, "largest_move_of_a_slab_atom_Å": 0.02, "wavenumbers_cm-1": "27 35 44 48 64 111 572 933 942 1276 1407 1410 2964 3071 3101", "poses_and_their_eV_above_it_on_the_structures_mesh": [["no bond to the slab", 0.0], ["no bond to the slab", 0.04]], "structure_Å": "C1 0.00 0.00 2.74; H2 0.23 -1.05 2.54; H3 -0.73 0.40 2.03; H4 -0.30 0.17 3.78; Br5 1.66 1.01 2.46"}, "run_times": ["a search for a fragment's poses with the learned potential PET-MAD (65 atoms): 128 s on 16 vCPUs (AMD EPYC).", "relaxations with a learned potential, and not DFT (65 atoms): 17 s on one shared H100.", "rev-vdW-DF2 relaxation of a slab, 6 runs (60 to 65 atoms): 35 to 259 s each on 16 vCPUs (AMD EPYC, Intel Xeon).", "rev-vdW-DF2 single point on a slab, with a search for lower electronic states, 3 runs (60 to 65 atoms): 21 to 216 s each on 16 vCPUs (AMD EPYC, Intel Xeon).", "r²SCAN+rVV10 single point on a slab, with a search for lower electronic states, 2 runs (60 to 65 atoms): 94 to 98 s each on 16 vCPUs (AMD EPYC, Intel Xeon).", "optB88-vdW single point on a slab, with a search for lower electronic states, 2 runs (60 to 65 atoms): 31 to 38 s each on 16 vCPUs (AMD EPYC, Intel Xeon).", "RPBE single point on a slab, with a search for lower electronic states, 2 runs (60 to 65 atoms): 33 to 43 s each on 16 vCPUs (AMD EPYC, Intel Xeon).", "rev-vdW-DF2 force constants of an adsorbate by finite differences in the DFT code (65 atoms): 309 s on 16 vCPUs (AMD EPYC)."]}